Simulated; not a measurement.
{"formula": "Nb2RhZn", "space_group": "Pmmm", "property": "orbital make-up of the electronic states", "method": {"name": "r²SCAN, with Löwdin's projections of the states", "program": "our DFT code", "known_error": "In our tests on 61 crystals, our DFT code and VASP agreed within 0.05 eV on a centre and 1 point on a share nine times in ten, but another choice of orbitals often changes a share by 10 to 60% of itself, and typically moves a centre by 0.1 eV, or by 0.3 for an early metal's d and 0.7 for a metal's p."}, "notes": ["Our DFT code projects the states on free atoms' orbitals, made orthogonal by Löwdin's method, and our own script averages over energy, so counts and shares are approximate.", "A shell's centre is the mean energy of the middle 80% of its filled states, over all its element's atoms, and its marks are the means around their 10% and 90% points. Its count includes its share of the bonds, so a formally empty shell has one too.", "In our tests against measurement (in arXiv:1505.05245 and arXiv:2007.11150), r²SCAN put the d states of Zn and Cd 1.6 to 3.2 eV too high.", "Energies are from the Fermi level, and states are counted down to −12 eV, or −17 for Nb 4d and Zn 3d. A shell may have gaps between its marks, so its centre is a mean and needn't be a level. Weight in a distant band can pull a mark far out, and the centre too.", "Densities of states are of both spins, and are converged to about 5%, except beside narrow peaks and in dips. Those at the Fermi level are averaged over about 0.1 eV, so beside a steep edge they take in its tail.", "The rest of the states lies in shells that aren't named, such as most elements' outer s, or in no orbital, as between the atoms. Most metals' empty p shells aren't projected on, so their neighbours' counts and shares take in part of that weight."], "structure": {"cell": {"a": 2.832, "b": 4.034, "c": 5.485}, "sites": [["Nb", "2q", 0, 0, 0.2449], ["Rh", "1f", 0.5, 0.5, 0], ["Zn", "1h", 0.5, 0.5, 0.5]], "relaxed_in": "r²SCAN", "starting_structure": "a calculated one from the Alexandria database"}, "values": {"filled_shells": {"Nb 4d": {"electrons_per_atom": 4.4, "centre_eV": -2.21, "lower_mark_eV": -4.8, "upper_mark_eV": -0.5}, "Rh 4d": {"electrons_per_atom": 8.3, "centre_eV": -2.98, "lower_mark_eV": -4.5, "upper_mark_eV": -1.2}, "Zn 3d": {"electrons_per_atom": 9.9, "centre_eV": -7.32, "lower_mark_eV": -7.5, "upper_mark_eV": -7.0}}, "states_at_the_fermi_level_per_eV_per_atom": 0.57, "mean_states_per_eV_per_atom_in_ranges_from_the_fermi_level": {"−1.5 to 0 eV": 0.88, "−0.3 to 0 eV": 0.63, "0 to 0.3 eV": 0.51, "0 to 1.5 eV": 0.69}, "shares_at_the_fermi_level_percent": {"Nb 4d": 70, "Rh 4d": 14, "Zn 3d": 1, "the rest": 15}, "states_at_the_fermi_level_per_eV_per_atom_of_its_element": {"Nb 4d": 0.8, "Rh 4d": 0.32, "Zn 3d": 0.019}}, "ground_state": {"method": "r²SCAN", "program": "our DFT code", "energy_above_hull_meV_per_atom": 67, "magnetic_order": "none"}, "notes_on_the_results": {"notes": ["Within 1.5 eV of the Fermi level the density of states, per eV and atom and averaged over about 0.1 eV, is highest (1.08) at −0.95 eV. Within 1.5 eV of the Fermi level it is lowest (0.46) at the upper end of that range."]}, "run_times": {"this_property": ["Our DFT code, r²SCAN single point with density of states (4 atoms, 819 k-points, 4,416-point k-mesh for the density of states): 32 s on 4 vCPUs (AMD EPYC)."]}}